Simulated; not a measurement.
{"formula": "Cd2ZnTe3", "space_group": "Cc", "property": "point defect", "of": {"defect": "Li on Zn's site"}, "method": {"name": "DD-RSH-CAM supercell at one k-point, with the atoms held where r²SCAN+rVV10 left them after a search in PBEsol, and corrected for its size", "program": "VASP 6.6.1, with our DFT code for the band gap and the permittivities, and pydefect 0.10.1 for the correction", "known_error": "Four deep acceptors' levels were 0.4 to 1.2 eV deeper than measured."}, "notes": ["Charges from +1 to −1 were calculated, in a supercell of 48 atoms whose images lie 11.9 Å apart. There, at one mean-value k-point, away from Γ, VASP relaxed eight defect structures with PBEsol, and then, with r²SCAN+rVV10, the best at each charge that the defect held. A relaxation stops, often at its first step in the second functional, once it is predicted to gain under 4 meV more in the first or 8 meV in the second, and that gain is counted. One that runs out of steps may have up to 50 meV left. The size correction (after Kumagai and Oba) uses a static permittivity of 10.5 to 10.6 by axis.", "Only the nearest neighbours are listed, so longer bonds may be left out.", "A shallow level's depth isn't the hybrid's own, since the model takes its mass and permittivity from the study in r²SCAN.", "The remaining notes are on the crystal's structure and ground state.", "The gap in r²SCAN+rVV10 is typically 20 to 30% too narrow, by our tests.", "With spin–orbit coupling a gap in r²SCAN+rVV10 is usually too narrow, so it needn't be nearer the real one than the gap without."], "caution": "Some of these results are doubtful; see the notes after them.", "values": {"host_band_gap_eV": 2.18, "stable_charges": [0, -1], "transition_levels": [{"charges": "0/-1", "above_valence_band_eV": 0.05, "below_conduction_band_eV": 2.13, "kind": "shallow acceptor"}]}, "structure": {"cell": {"a": 7.791, "b": 13.542, "c": 7.771, "beta": 109.16}, "sites": [["Cd", "4a", 0, 0.0845, 0], ["Cd", "4a", 0.0022, 0.2542, 0.4994], ["Zn", "4a", 0.0006, 0.4203, 0.9987], ["Te", "4a", 0.1166, 0.4253, 0.3602], ["Te", "4a", 0.1208, 0.2601, 0.8823], ["Te", "4a", 0.1423, 0.0843, 0.3832]], "relaxed_in": "r²SCAN+rVV10", "starting_structure": "a calculated one from the Alexandria database"}, "ground_state": {"method": "r²SCAN+rVV10", "program": "our DFT code", "energy_above_hull_meV_per_atom": 4, "magnetic_order": "none"}, "notes_on_the_results": {"notes": ["VASP then ran DD-RSH-CAM on two of the defect's structures and on the perfect cell, with the atoms held. Those are the states that were stable in r²SCAN or might become so, and the hybrid hasn't tested any other charge. The valence-band top is the perfect cell's highest level, moved by r²SCAN's step from its k-point to the true top, and the gap of 2.2 eV is DD-RSH-CAM's by our DFT code. These values leave out spin–orbit coupling, which narrows the ground state's gap by 0.26 eV. DD-RSH-CAM's share of exact exchange falls from 100% at short range to 13% at long range, which is the inverse of the crystal's electronic permittivity, and is half way between at 0.4 Å.", "As the Fermi level rises through the gap, the defect's charge goes from 0 to −1. (0/−1) is shallow: no deeper state of its hole was found, and a hydrogen-like model with a calculated band mass of 0.44 free-electron masses binds it by roughly 0.054 eV. No positive state was found to be stable in the gap.", "Counting from the valence-band top, the study from r²SCAN+rVV10's energies, in HSE06's gap of 1.8 eV, has (0/−1) shallow, about 0.054 eV from the valence-band top by a hydrogen-like model.", "At a charge of −1, it has 4 Te at 2.67 Å, where Zn had 4 Te at 2.64 Å.", "In DD-RSH-CAM some of the charge is in a band at a charge of 0, so that state is left out.", "These further numbers aren't settled. A state at a charge of 0 isn't counted, since some of the charge is in a band. If it is counted, then by DD-RSH-CAM's own states, at 0 and −1, (0/−1) lies 0.32 eV above the valence-band top. The energy of so spread a hole depends on the cell. At its one k-point, the perfect crystal's highest filled level lies 0.08 eV below the valence-band top, and the hole gains up to 0.21 eV by exchange with itself."]}, "run_times": {"this_property": ["Our DFT code, r²SCAN DFPT permittivity and Born charges with their ground state (12 atoms, 4×4×4 k-mesh, 6×6×6 k-mesh for the density and further k-points of its own for the field's response): 3.1 min on 16 vCPUs (AMD EPYC).", "Our DFT code, RPA@r²SCAN dielectric matrix at one q-point with its ground state (12 atoms, 1 k-point, 1,615 empty bands, 150 eV screening cutoff): 21 s on 16 vCPUs (AMD EPYC).", "Our DFT code, DD-RSH-CAM single point (12 atoms, 36 k-points): 4.3 min on 16 vCPUs (Intel Xeon).", "Our DFT code, r²SCAN single point, 2 runs (12 atoms): 16 s (3×3×3 k-mesh) and 49 s (108 k-points) on 4 vCPUs (AMD EPYC).", "Our DFT code, r²SCAN single point with band energies (12 atoms, 3×3×3 k-mesh, bands at 80 k-points): 20 s on 16 vCPUs (AMD EPYC).", "Our DFT code, r²SCAN single point with band energies, 2 runs (12 atoms): 19 s (3×3×3 k-mesh, bands at 5 k-points) and 30 s (60 k-points, bands at 4 k-points) on 4 vCPUs.", "Our DFT code, HSE06 single point (12 atoms, 36 k-points): 2.8 min on 16 vCPUs (AMD EPYC).", "Our DFT code, r²SCAN DFPT Γ-point phonons, permittivity and Born charges with their ground state (12 atoms, 4×4×4 k-mesh, 6×6×6 k-mesh for the density and further k-points of its own for the field's response): 3.5 min on 16 vCPUs (AMD EPYC).", "pydefect, finite-size charge corrections, 8 runs: 2 s each on 4 vCPUs (AMD EPYC), summing to 16 s.", "Its runs, timed or not, include those on the perfect crystal, and the semilocal search for the defect's structures."]}}